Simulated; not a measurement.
{"reaction": "[TiO(OH)₄]²⁻ + C₂H₄O₂ ⇌ [TiO(C₂H₃O₂)(OH)₃(H₂O)]²⁻", "what": "Exchange of hydroxide, oxide or water for C₂H₄O₂, to give Ti(IV) with 1 × acetate, at a net charge of −2", "ligand": {"name": "acetate", "as_a_neutral_molecule": "C₂H₄O₂", "SMILES_without_its_movable_protons,_and_with_its_donors_numbered": "[O-:1]C(C)=[O:2]"}, "about": "An equilibrium in water at 25 °C and infinite dilution, of the sort that decides what wet etches, cleans and polishes dissolve and keep in solution. A complex here has one central atom, and is given in its lowest form found, with whatever number of bound waters that has. Ions and ligands are crossed to fill series, so many of these species would really precipitate, polymerise or react further, or form too slowly to be seen, and none of that is considered.", "series": ["Exchange of hydroxide, oxide or water for C₂H₄O₂, to give M(IV) with 1 × acetate, at a net charge of −2", "Exchange of hydroxide, oxide or water for L, with a charge of 0, to give Ti(IV) with 1 × L, at a net charge of −2", "Exchange of hydroxide, oxide or water for C₂H₄O₂, to give Ti(IV) with n × acetate, at a net charge of −2", "Exchange of hydroxide, oxide or water for C₂H₄O₂, to give Ti(IV) with 1 × acetate, at a net charge of q"], "method": {"solvent": "There are two models of the water, both inside a continuum. The fuller one gives each solute 12 explicit outer waters, beyond any that are bound to its centre. The other has no outer waters. The continuum has no hydrogen bonds, and hydrates small or highly charged ions too weakly, so without outer waters a reaction that neutralises charge is often too favourable by many powers of ten.", "structures": "The learned potential OrbMol-v2, with a cheap continuum and corrections from DFT, searched the number of bound waters, the donors, the protons' places, the shape and the conformation. The lowest forms were then relaxed in B3LYP-D4 by PySCF, in C-PCM water with SMD's radii, with def2-SVP on H to F, def2-TZVP on heavier atoms (less the main groups' f functions), and diffuse functions on N, chalcogens and halogens. They were ranked by their free energy in ωB97M-V, the main method, less 8 kJ/mol for each bound water, which is our estimate of its gain from outer waters. The lowest was given outer waters, as were any close second and any likely form with one or two more bound waters, which may last only among outer ones. The lowest of those was then taken, by that method and the potential's vibrations, or by DFT's own where those were in doubt. It's used in every method. The model with no outer waters uses the form from which that cluster was begun, which needn't be its own lowest. Except under its clusters, a species is described below as it is with no outer waters.", "outer_waters": "The learned potential searched about 250 arrangements of the outer waters on that form, and B3LYP-D4 relaxed the whole of the likeliest cluster in which the solute keeps its protons and ligands. Its vibrations are from one-sided differences of DFT's forces, less the potential's estimate of their anharmonic error. A solute X has the chemical potential of X(H₂O)₁₂, less that of (H₂O)₁₂ at a twelfth of the liquid's concentration. One minimum so stands for the liquid's many arrangements. Bound waters may come off as it relaxes, which leaves more than 12 outer ones, and those further ones are subtracted at water's own chemical potential. The solute's conformation isn't searched again among the waters, so it may keep an inner hydrogen bond that they would really open. A free ligand, or an ion with only water's ligands, usually has the mean of two or three independent searches. Any CCSD(T) value with outer waters is ωB97M-V's, plus what CCSD(T) changes in the reaction without them, in which each proton is for this counted as H₃O⁺ less H₂O. There is none if a species has another form among the waters.", "free_energies": "All methods share the terms for nuclear motion: a rigid rotor with B3LYP-D4's unscaled harmonic vibrations, from differences of its forces, with Grimme's free-rotor entropy for modes under about 100 cm⁻¹. Small imaginary wavenumbers, which waters' nearly free turns often give, count as real. The terms include the spin's multiplicity and the symmetry number, which for a complex and its clusters is that of its donors on the nearest ideal polyhedron, halved if it's chiral and its ligand isn't. A linear complex has the whole molecule's, if that is larger. Other forms, conformers and orbital degeneracy aren't counted. Solutes are at 1 mol/L, and water is the pure liquid.", "stand_ins": "So it searched again, with a closed-shell element standing in for the centre, for the forms and outer waters of [TiO(OH)₄]²⁻, and for the forms and outer waters of [TiO(C₂H₃O₂)(OH)₃(H₂O)]²⁻. DFT relaxed both results with the real element, and the second was taken if it was clearly lower or a new form.", "energies": "Final energies are single points by PySCF, in the def2-TZVPD basis with density fitting, in SMD's continuum of water at 25 °C, with SMD18's radii for Br and I and at least 2 Å for each metal. Elements past Kr have def2's scalar-relativistic core potentials, and there is no other relativity, no spin–orbit coupling and no counterpoise correction. The second continuum is C-PCM, with 1.2 times the van der Waals radii (1.32 Å for H, and at least 2.4 Å for metals) and no surface tensions. The values in a vacuum are on the same structures. There most ions with two or more negative charges don't bind their last electrons, which only the basis holds in. CCSD(T) is a composite estimate of its basis limit in a vacuum, with ωB97M-V's solvation energy added: Hartree–Fock in quadruple zeta, MP2's correlation extrapolated from triple and quadruple zeta (both by PySCF), and Psi4's DLPNO-CCSD(T) less its local MP2 in triple zeta, with its normal cut-offs, but for a tight one on pairs and looser ones on triples. The bases are jun-cc-pV(n+d)Z for H, B to F and Al to Cl, cc-pwCVnZ for the d block, and aug-cc-pwCVnZ less its highest diffuse shell for the heavier p block, with core potentials from Cu on. The d block's outer cores and the heavier p block's d shells are correlated, and other cores are frozen. On 14 small reactions of ours, the local approximation was 0.014 eV (0.6% of their mean size) from canonical CCSD(T) on average, and at most 0.04 eV (3%), and bound every complex a little too weakly. The local approximation can err more for a metal's oxo ions than for other species. On seven such reactions it was within 0.04 eV of canonical CCSD(T) for four, and off by 1.0, 2.2 and 2.3 powers of ten for the rest, the last being for HMnO₄'s pKa with no outer waters, which it puts at −2.0 against the canonical −4.3 (about 50% off).", "water": "With outer waters, a water molecule's chemical potential is the step from (H₂O)₁₂ to (H₂O)₁₃, by the means of about 16 searches of each. Without them, it's that of one molecule in the continuum, at 55.34 mol/L.", "properties": "Charges, spins and Wiberg's bond orders are of ωB97M-V's orbitals in SMD, in intrinsic atomic orbitals that are built on the free atoms' Hartree–Fock orbitals. The frontier levels are that calculation's too, where the lowest empty one is often a diffuse state, and the dipole is about the centre of mass.", "tests": "Of 464 species that were searched again with twice the starts, 13 came out over 14 kJ/mol lower with outer waters, which is 2.5 powers of ten in a constant, and 13 as much higher. The largest fall was 25 kJ/mol. Of 925 searches of outer waters on ions that had several, 1 ended over 25 kJ/mol above their middle one, or the lower of two. Such a stray is left out, but wouldn't be noticed in a complex with a ligand, which nearly always has only one. In 189 reactions with no outer waters, ωB97M-V/def2-QZVPPD was 2.9 kJ/mol from the main method on average (4.2% of their free energies' mean size). In 189 reactions with no outer waters, ωB97M-V by Psi4 was 0.9 kJ/mol from the main method on average (1.3% of their free energies' mean size).", "runs": "The runs below include those on rival forms, whose warnings needn't apply to the forms that are used."}, "results": [{"model": "with 12 outer waters", "equation": "[TiO(OH)₄]²⁻ + C₂H₄O₂ ⇌ [TiO(C₂H₃O₂)(OH)₃(H₂O)]²⁻", "known_error": "We found too few measured constants of this sort to check it. As a rough guide, this is the check of our binding constants. Against 553 binding constants that were measured, or follow from measured constants, ωB97M-V's values with 12 outer waters were 2.5 powers of ten off on average (50% of their mean size), with a mean error of +1.8.", "scatter": "Independent searches of one solute's outer waters scatter by about 6 kJ/mol, which here is a standard deviation of about 1.4 in the value.", "log₁₀ K of exchange": {"ωB97M-V": 4.8, "PBE0-D3(BJ)": 4.5, "r²SCAN-D4": 5.2, "CCSD(T)": 5.3}, "agreement": "The 4 methods agree in sign, and span 0.8, or 17% of ωB97M-V's value. They share the structures and the model of the water, whose errors aren't in that spread."}, {"model": "with no outer waters", "equation": "[TiO(OH)₄]²⁻ + C₂H₄O₂ ⇌ [TiO(C₂H₃O₂)(OH)₃(H₂O)]²⁻", "known_error": "We found too few measured constants of this sort to check it. As a rough guide, this is the check of our binding constants. Against 553 binding constants that were measured, or follow from measured constants, ωB97M-V's values with no outer waters were 9.3 powers of ten off on average (185% of their mean size), with a mean error of +9.3.", "log₁₀ K of exchange": {"ωB97M-V": 4.8, "PBE0-D3(BJ)": 5.1, "r²SCAN-D4": 6.2, "LC-ωPBE-D3(BJ)": 4.7, "CCSD(T)": 5.3}, "agreement": "The 5 methods agree in sign, and span 1.5, or 31% of ωB97M-V's value. They share the structures and the model of the water, whose errors aren't in that spread.", "in_another_continuum": {"ωB97M-V in C-PCM": 6.3}}], "free_energy's_parts_kJ_per_mol": {"ωB97M-V energy in a vacuum": -151.8, "ωB97M-V SMD solvation": 75.6, "B3LYP-D4 nuclear motion, with spin and symmetry": 48.7, "total with no outer waters": -27.6, "ωB97M-V change to the model with outer waters": 0.2, "total with 12 outer waters": -27.4}, "species": [{"species": "[TiO(OH)₄]²⁻", "spin": "singlet", "coordination_number": 5, "shape": "distorted square pyramidal", "bonds_to_the_centre": [{"donor": "O", "B3LYP-D4_lengths_Å": [1.699], "ωB97M-V_bond_orders": [1.61]}, {"donor": "OH", "B3LYP-D4_lengths_Å": [1.986, 1.986, 1.986, 1.987], "ωB97M-V_bond_orders": [0.59, 0.59, 0.59, 0.59]}], "ωB97M-V_charges_e": {"Ti": 1.4, "OH, on average": -0.62, "O": -0.92}, "most_positive_proton": {"on": "O", "ωB97M-V_charge_e": 0.368, "B3LYP-D4_bond_length_Å": 0.968}, "ωB97M-V_levels_eV": {"highest filled": -9.568, "lowest empty": 0.931}, "ωB97M-V_dipole_D": 0.62, "ωB97M-V_SMD_solvation_energy_kJ_per_mol": -952.8, "CCSD_T1_diagnostic": 0.0246, "B3LYP-D4_zero_point_energy_kJ_per_mol": 137.0, "symmetry_number": 4, "searched": {"relaxations by the learned potential": 528, "constitutions ranked by DFT": 25, "forms that DFT began to relax": 16}, "other_forms": [{"form": "[Ti(OH)₆]²⁻", "spin": "singlet", "shape": "octahedral", "donors": {"OH": 6}, "free_energy_above_it_with_no_outer_waters_kJ_per_mol": {"ωB97M-V": 21.9, "PBE0-D3(BJ)": 25.0, "r²SCAN-D4": 15.3, "LC-ωPBE-D3(BJ)": 30.5}}, {"form": "[TiO₂(OH)₂]²⁻", "spin": "singlet", "shape": "tetrahedral", "donors": {"OH": 2, "O": 2}, "free_energy_above_it_with_no_outer_waters_kJ_per_mol": {"ωB97M-V": 20.9, "PBE0-D3(BJ)": 13.7, "r²SCAN-D4": 19.2, "LC-ωPBE-D3(BJ)": 15.7}}], "forms_compared_with_outer_waters": {"about": "Each is from its own search, and as DFT left it. Their free energies are by ωB97M-V and the learned potential's vibrations, and are unsure by about 10 kJ/mol. ", "forms": [{"form": "[TiO(OH)₄]²⁻", "spin": "singlet", "shape": "square pyramidal", "donors": {"OH": 4, "O": 1}, "free_energy_kJ_per_mol": 0}, {"form": "[Ti(OH)₆]²⁻", "spin": "singlet", "shape": "octahedral", "donors": {"OH": 6}, "free_energy_kJ_per_mol": 19}]}, "its_clusters_with_outer_waters": [{"hydrogen_bonds_given_to_the_outer_waters": 1, "hydrogen_bonds_taken_from_them": 8, "ωB97M-V_charge_on_them_e": -0.67, "B3LYP-D4_bonds_to_the_centre_Å": {"O": [1.688], "OH": [1.976, 1.983, 1.992, 2.008]}, "ωB97M-V_chemical_potential_less_that_with_no_outer_waters_kJ_per_mol": -42.1}, {"hydrogen_bonds_given_to_the_outer_waters": 4, "hydrogen_bonds_taken_from_them": 10, "ωB97M-V_charge_on_them_e": -0.76, "B3LYP-D4_bonds_to_the_centre_Å": {"O": [1.701], "OH": [1.979, 1.98, 1.982, 1.982]}, "ωB97M-V_chemical_potential_less_that_with_no_outer_waters_kJ_per_mol": -54.4}]}, {"species": "C₂H₄O₂", "spin": "singlet", "the_ligands'_movable_protons_are_on": {"carboxyl O": 1}, "most_positive_proton": {"on": "O", "ωB97M-V_charge_e": 0.427, "B3LYP-D4_bond_length_Å": 0.976}, "ωB97M-V_most_negative_donor's_charge_e": -0.61, "ωB97M-V_levels_eV": {"highest filled": -10.77, "lowest empty": 0.988}, "ωB97M-V_dipole_D": 2.73, "ωB97M-V_SMD_solvation_energy_kJ_per_mol": -27.4, "CCSD_T1_diagnostic": 0.0145, "B3LYP-D4_zero_point_energy_kJ_per_mol": 159.4, "symmetry_number": 1, "searched": {"relaxations by the learned potential": 132, "constitutions ranked by DFT": 1, "forms that DFT began to relax": 3}, "its_clusters_with_outer_waters": [{"hydrogen_bonds_given_to_the_outer_waters": 1, "hydrogen_bonds_taken_from_them": 2, "ωB97M-V_charge_on_them_e": 0.03, "ωB97M-V_chemical_potential_less_that_with_no_outer_waters_kJ_per_mol": 9.3}, {"hydrogen_bonds_given_to_the_outer_waters": 1, "hydrogen_bonds_taken_from_them": 3, "ωB97M-V_charge_on_them_e": -0.03, "ωB97M-V_chemical_potential_less_that_with_no_outer_waters_kJ_per_mol": 13.1}, {"hydrogen_bonds_given_to_the_outer_waters": 1, "hydrogen_bonds_taken_from_them": 2, "ωB97M-V_charge_on_them_e": 0.03, "ωB97M-V_chemical_potential_less_that_with_no_outer_waters_kJ_per_mol": 9.5}]}, {"species": "[TiO(C₂H₃O₂)(OH)₃(H₂O)]²⁻", "spin": "singlet", "coordination_number": 6, "shape": "distorted octahedral", "opposite_each_other": ["H₂O and OH", "O and carboxyl O of C₂H₃O₂", "OH and OH"], "bonds_to_the_centre": [{"donor": "carboxyl O of C₂H₃O₂", "B3LYP-D4_lengths_Å": [2.489], "ωB97M-V_bond_orders": [0.15]}, {"donor": "O", "B3LYP-D4_lengths_Å": [1.684], "ωB97M-V_bond_orders": [1.75]}, {"donor": "OH", "B3LYP-D4_lengths_Å": [1.944, 1.965, 1.971], "ωB97M-V_bond_orders": [0.69, 0.64, 0.63]}, {"donor": "H₂O", "B3LYP-D4_lengths_Å": [2.322], "ωB97M-V_bond_orders": [0.22]}], "ωB97M-V_charges_e": {"Ti": 1.34, "C₂H₃O₂": -0.76, "OH, on average": -0.59, "H₂O": 0.0, "O": -0.82}, "most_positive_proton": {"on": "O", "ωB97M-V_charge_e": 0.404, "B3LYP-D4_bond_length_Å": 0.969}, "ωB97M-V_levels_eV": {"highest filled": -9.631, "lowest empty": 0.931}, "ωB97M-V_dipole_D": 14.73, "ωB97M-V_SMD_solvation_energy_kJ_per_mol": -904.6, "CCSD_T1_diagnostic": 0.023, "B3LYP-D4_zero_point_energy_kJ_per_mol": 303.7, "symmetry_number": 1, "searched": {"relaxations by the learned potential": 880, "constitutions ranked by DFT": 61, "forms that DFT began to relax": 32}, "other_forms": [{"form": "[TiO(C₂H₃O₂)(OH)₃]²⁻", "spin": "singlet", "shape": "square pyramidal", "donors": {"carboxyl O of C₂H₃O₂": 1, "OH": 3, "O": 1}, "free_energy_above_it_with_no_outer_waters_kJ_per_mol": {"ωB97M-V": -13.5, "PBE0-D3(BJ)": -12.9, "r²SCAN-D4": -8.9, "LC-ωPBE-D3(BJ)": -16.2}}, {"form": "[Ti(C₂H₃O₂)(OH)₅]²⁻", "spin": "singlet", "shape": "octahedral", "donors": {"carboxyl O of C₂H₃O₂": 1, "OH": 5}, "free_energy_above_it_with_no_outer_waters_kJ_per_mol": {"ωB97M-V": 4.2, "PBE0-D3(BJ)": 5.4, "r²SCAN-D4": 2.9, "LC-ωPBE-D3(BJ)": 9.6}}], "B3LYP-D4_harmonic_wavenumbers_cm⁻¹": "42 50 56 80 120 131 145 178 196 204 216 252 263 265 276 284 313 331 450 460 491 497 526 588 608 620 629 650 663 888 922 1020 1044 1050 1344 1404 1421 1458 1549 1622 2934 3038 3120 3153 3799 3801 3811 3818", "B3LYP-D4_atoms_Å": "Ti 0.000 0.000 0.000; O 1.122 0.934 -2.016; C 0.867 1.963 -2.705; C 1.818 2.325 -3.832; O -0.121 2.730 -2.489; H 1.294 2.857 -4.638; H 2.590 3.000 -3.427; H 2.322 1.433 -4.229; O 1.549 -1.174 0.044; O -0.943 -0.960 -1.440; O -1.536 1.643 -0.580; O 0.896 1.565 0.781; O -0.860 -0.558 1.336; H 1.407 2.067 0.131; H -2.274 1.195 -1.020; H -1.048 2.126 -1.321; H 2.167 -0.992 -0.680; H -0.642 -0.675 -2.315", "forms_compared_with_outer_waters": {"about": "Each is from its own search, and as DFT left it. Their free energies are by ωB97M-V and the learned potential's vibrations, and are unsure by about 10 kJ/mol. ", "forms": [{"form": "[TiO(C₂H₃O₂)(OH)₃(H₂O)]²⁻", "spin": "singlet", "shape": "octahedral", "donors": {"carboxyl O of C₂H₃O₂": 1, "OH": 3, "H₂O": 1, "O": 1}, "free_energy_kJ_per_mol": 0}, {"form": "[TiO(C₂H₃O₂)(OH)₃]²⁻", "spin": "singlet", "shape": "square pyramidal", "donors": {"carboxyl O of C₂H₃O₂": 1, "OH": 3, "O": 1}, "free_energy_kJ_per_mol": 14}]}, "its_clusters_with_outer_waters": [{"hydrogen_bonds_given_to_the_outer_waters": 2, "hydrogen_bonds_taken_from_them": 8, "ωB97M-V_charge_on_them_e": -0.56, "B3LYP-D4_bonds_to_the_centre_Å": {"carboxyl O of C₂H₃O₂": [2.533], "O": [1.711], "OH": [1.924, 1.946, 1.959], "H₂O": [2.265]}, "ωB97M-V_chemical_potential_less_that_with_no_outer_waters_kJ_per_mol": -37.4}], "the_first_cluster's_B3LYP-D4_atoms_Å": "Ti 0.000 0.000 0.000; O 1.028 1.227 -1.963; C 0.462 1.866 -2.906; C 1.278 2.146 -4.152; O -0.743 2.245 -2.862; H 0.807 2.912 -4.781; H 2.301 2.449 -3.884; H 1.354 1.211 -4.731; O 1.582 -1.096 0.001; O -0.829 -0.954 -1.497; O -1.614 1.507 -0.503; O 0.828 1.537 0.860; O -0.836 -0.692 1.323; H 1.186 2.191 0.241; H -2.511 1.082 -0.519; H -1.395 1.815 -1.435; H 2.190 -0.954 -0.755; H -0.995 -0.455 -2.308; O 1.777 -2.559 -3.863; H 1.122 -2.952 -3.231; H 2.359 -3.292 -4.112; O -0.276 2.605 3.061; H 0.186 2.221 2.263; H -0.854 1.874 3.364; O -3.076 -2.055 0.738; H -2.226 -1.592 0.975; H -3.461 -2.326 1.585; O -2.166 3.598 1.247; H -1.944 2.935 0.553; H -1.510 3.398 1.954; O 1.408 -3.692 0.319; H 2.296 -4.078 0.344; H 1.543 -2.697 0.220; O -2.021 0.401 3.432; H -1.576 -0.063 2.666; H -2.034 -0.237 4.160; O -0.083 -3.424 -2.030; H -0.367 -2.478 -1.837; H 0.478 -3.662 -1.258; O -0.098 -3.014 2.622; H 0.461 -3.413 1.923; H -0.376 -2.162 2.212; O -4.098 1.818 2.230; H -3.521 2.549 1.907; H -3.471 1.255 2.738; O -4.079 0.397 -0.165; H -3.830 -0.514 0.113; H -4.189 0.885 0.687; O 3.046 -0.533 -2.404; H 2.630 -1.241 -2.946; H 2.364 0.182 -2.356; O -2.540 -4.287 -0.892; H -2.725 -3.512 -0.316; H -1.694 -4.059 -1.336"}], "run_times": ["a search by a learned potential (OrbMol-v2, with a cheap continuum), with single points by B3LYP-D4 in C-PCM water in PySCF, 4 runs (3 to 21 atoms): 18 to 306 s each on 8 vCPUs (AMD EPYC).", "relaxation of the likeliest forms by B3LYP-D4 in C-PCM water, in PySCF, 9 runs (13 to 21 atoms): 70 to 648 s each on 8 vCPUs (AMD EPYC).", "a search by a learned potential (OrbMol-v2, with a cheap continuum), with single points and forces by B3LYP-D4 in C-PCM water in PySCF, 3 runs (16 to 21 atoms): 226 to 377 s each on 8 vCPUs (AMD EPYC, Intel Xeon).", "a search by a learned potential (OrbMol-v2, with a cheap continuum and a closed-shell stand-in for the centre), with single points by B3LYP-D4 in C-PCM water in PySCF, 2 runs (13 to 21 atoms): 100 to 157 s each on 8 vCPUs (Intel Xeon).", "a search by a learned potential (OrbMol-v2, with a cheap continuum and a closed-shell stand-in for the centre), with single points and forces by B3LYP-D4 in C-PCM water in PySCF, 2 runs (16 to 21 atoms): 218 to 1,167 s each on 8 vCPUs (AMD EPYC, Intel Xeon).", "relaxation of the likeliest forms by B3LYP-D4 in C-PCM water, in PySCF, 2 runs (3 to 8 atoms): 17 to 38 s each on 4 vCPUs (AMD EPYC).", "vibrations by B3LYP-D4 in C-PCM water, in PySCF, 4 runs (3 to 10 atoms): 5 to 198 s each on 4 vCPUs (AMD EPYC).", "def2-TZVPD single points in PySCF, in four functionals in SMD water, and in ωB97M-V also in C-PCM and a vacuum, 15 runs (3 to 18 atoms): 11 to 845 s each on 4 vCPUs (AMD EPYC, Intel Xeon).", "vibrations by B3LYP-D4 in C-PCM water, in PySCF, 4 runs (13 to 18 atoms): 153 to 300 s each on 16 vCPUs (AMD EPYC, Intel Xeon).", "a search for forms with more bound waters by a learned potential (OrbMol-v2, with a cheap continuum), with single points by B3LYP-D4 in C-PCM water in PySCF, 2 runs (16 to 21 atoms): 36 to 65 s each on 8 vCPUs (AMD EPYC).", "a search of outer waters by a learned potential (OrbMol-v2, with a cheap continuum), 9 runs (44 to 54 atoms): 580 to 1,095 s each on 32 vCPUs (AMD EPYC).", "relaxation with outer waters by B3LYP-D4 in C-PCM water, in PySCF, 15 runs (44 to 54 atoms): 288 to 1,557 s each on 16 vCPUs (AMD EPYC, Intel Xeon).", "a search of outer waters by a learned potential (OrbMol-v2, with a cheap continuum), with a closed-shell stand-in for the centre, 6 runs (46 to 54 atoms): 797 to 1,263 s each on 32 vCPUs (AMD EPYC, Intel Xeon).", "def2-TZVPD single points in PySCF, in three functionals in SMD water, 5 runs (46 to 51 atoms): 683 to 1,980 s each on 16 vCPUs (AMD EPYC, Intel Xeon).", "vibrations with outer waters by B3LYP-D4 in C-PCM water, in PySCF, 9 runs (44 to 54 atoms): 971 to 2,995 s each on 32 vCPUs (AMD EPYC, Intel Xeon).", "def2-TZVPD single points in PySCF, in three functionals in SMD water, 3 runs (44 atoms): 1,020 to 1,484 s each on 8 vCPUs (AMD EPYC, Intel Xeon).", "def2-TZVPD single points in PySCF, in three functionals in SMD water (54 atoms): 922 s on 32 vCPUs (AMD EPYC)."]}